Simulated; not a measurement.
{"formula": "SnPO3F", "space_group": "P2_1/c", "property": "electric field gradients and quadrupole couplings", "method": {"name": "r²SCAN+rVV10", "program": "dft", "known_error": "In our tests on 74 crystals, 83 quadrupole couplings of various elements lay typically 10% from the measured ones, and within 25% four times in five, though small ones can be far off."}, "notes": ["The gradients are for atoms at rest. Vzz is the tensor's principal value of largest size. A coupling is the size of eQVzz/h, for the isotope's tabulated quadrupole moment Q (Stone, IAEA, INDC(NDS)-0833, 2021). A site's number counts its element's sites in the structure's order.", "Spin–orbit coupling is left out, which can move the gradients at and beside Sn. In our tests it moved some heavy elements' by next to nothing, and Bi's in Bi₂Se₃ by over half.", "The remaining notes are on the crystal's structure and ground state.", "The gap in r²SCAN+rVV10 is typically 20 to 30% too narrow, by our tests."], "structure": {"cell": {"a": 4.623, "b": 12.443, "c": 6.098, "beta": 98.1}, "sites": [["Sn", "4e", 0.0289, 0.1248, 0.2654], ["P", "4e", 0.4028, 0.6483, 0.842], ["O", "4e", 0.2131, 0.7302, 0.7072], ["O", "4e", 0.2401, 0.5752, 0.9829], ["O", "4e", 0.3138, 0.1948, 0.5386], ["F", "4e", 0.4997, 0.5718, 0.6614]], "relaxed_in": "r²SCAN+rVV10", "starting_structure": "a calculated one from the Materials Project"}, "values": {"sites": {"Sn": {"Vzz_1e21_V_per_m2": -24.0, "asymmetry": 0.21}, "P": {"Vzz_1e21_V_per_m2": 6.58, "asymmetry": 0.06}, "O1": {"Vzz_1e21_V_per_m2": 10.1, "asymmetry": 0.34, "Vzz_axis": "towards a neighbouring P", "isotope": "17O", "quadrupole_coupling_size_MHz": 6.27, "highest_NQR_line_MHz": 1.84}, "O2": {"Vzz_1e21_V_per_m2": 9.35, "asymmetry": 0.46, "Vzz_axis": "towards a neighbouring P", "isotope": "17O", "quadrupole_coupling_size_MHz": 5.79, "highest_NQR_line_MHz": 1.67}, "O3": {"Vzz_1e21_V_per_m2": 9.23, "asymmetry": 0.48, "Vzz_axis": "at 12° to its shortest bond (to P)", "isotope": "17O", "quadrupole_coupling_size_MHz": 5.71, "highest_NQR_line_MHz": 1.65}, "F": {"Vzz_1e21_V_per_m2": 16.7, "asymmetry": 0.01}}}, "ground_state": {"method": "r²SCAN+rVV10", "program": "dft", "energy_above_hull_meV_per_atom": 0, "magnetic_order": "none"}, "notes_on_the_results": {"notes": ["By Löwdin's projections, O1's p orbital along the axis of Vzz holds 1.53 electrons, and the two across it 1.79 each on average; O2's p orbital along the axis of Vzz holds 1.53 electrons, and the two across it 1.78 each on average; O3's p orbital along the axis of Vzz holds 1.53 electrons, and the two across it 1.77 each on average. These counts move charge from anions to cations, so they compare only between sites with like neighbours, and to about 0.03 electron. They can explain a change of tens of percent in a gradient, but no smaller one."]}, "run_times": {"this_property": ["r²SCAN+rVV10 single point with electric field gradients (24 atoms, 112 k-points): 13 s on 16 vCPUs (AMD EPYC).", "r²SCAN+rVV10 single point (24 atoms, 112 k-points): 23 s on 16 vCPUs (AMD EPYC).", "Together these used 9.6 vCPU-minutes."]}}